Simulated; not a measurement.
{"formula": "BaCaAuSb", "space_group": "F-43m", "property": "Mössbauer parameters", "of": {"nucleus": "197Au"}, "method": {"name": "r²SCAN+rVV10", "program": "dft", "known_error": "In our tests on ten salts, and no alloy, its splittings missed the measured ones by 0.4 mm/s on average, and by as much where they were small."}, "notes": ["The parameters are for atoms at rest. They are calculated with harder PAW data than usual. Velocities are for the γ ray of 77.3 keV.", "The line was fitted to shifts from −1.47 to +2.45 mm/s, so one outside that range may be further off.", "The values leave out spin–orbit coupling.", "The remaining notes are on the crystal's structure and ground state.", "Without spin–orbit coupling, a narrow gap in r²SCAN+rVV10 of a compound of Sb, Te, Hg or Tl can be too wide as well as too narrow."], "values": {"sites": {"Au": {"isomer_shift_mm_per_s": null, "quadrupole_splitting_mm_per_s": 0}}}, "structure": {"cell": {"a": 7.86}, "sites": [["Ba", "4a", 0, 0, 0], ["Ca", "4b", 0.5, 0.5, 0.5], ["Au", "4c", 0.25, 0.25, 0.25], ["Sb", "4d", 0.75, 0.75, 0.75]], "relaxed_in": "r²SCAN+rVV10", "starting_structure": "a calculated one from the Alexandria database"}, "ground_state": {"method": "r²SCAN+rVV10", "program": "dft", "energy_above_hull_meV_per_atom": 87, "magnetic_order": "none"}, "notes_on_the_results": {"notes": ["At Au the isomer shift comes out as +7.73 mm/s.", "By Löwdin's projections, Au's d orbitals hold 9.77 electrons. These counts move charge from anions to cations, so they compare only between sites with like neighbours, and to about 0.03 electron.", "The isomer shift is against a source in Pt, from the density at the nucleus by a straight line that is fitted to the measured shifts of 12 sites. It misses those by nearly a fifth of their range, so the shift isn't given as a value."]}, "run_times": {"this_property": ["r²SCAN+rVV10 single point with electric field gradients (4 atoms, 7×7×7 k-mesh, 800 eV cutoff): 50 s on 4 vCPUs (AMD EPYC).", "r²SCAN+rVV10 single point (4 atoms, 7×7×7 k-mesh): 9 s on 4 vCPUs (AMD EPYC).", "Together these used 3.9 vCPU-minutes."]}}